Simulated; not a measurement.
{"formula": "YNi9In2", "space_group": "P4/mbm", "property": "Bader charges", "method": {"name": "r²SCAN, with Bader's analysis of the density", "program": "our DFT code", "known_error": "In our tests on over 100 crystals, our DFT code's and VASP's mean charges of an element differed by 0.01 e in the median, and by about 0.3 e at most, in perchlorates, where our DFT code's match a calculation with all the electrons."}, "notes": ["Sites are numbered by element in the order of the structure's list, and are given only where an element's atoms differ by 0.05 e or more.", "A Bader charge is not an oxidation state: in a salt it's usually smaller, and in an alloy it also counts how the atoms share the space.", "Our own script averages the atoms' charges, and gives any maximum of the density on a bond between two like atoms of a non-metal or metalloid to those atoms.", "Electrons between the atoms, as in an electride, count as an atom's unless the density has a maximum there.", "The remaining notes are on the crystal's structure and ground state.", "r²SCAN can give a metal moments that are too large, or that the real one lacks, and can choose the wrong order."], "values": {"mean_charges_e": {"Y": 1.74, "Ni": -0.28, "In": 0.39}, "charges_of_unlike_sites_e": {"Ni1": -0.16, "Ni2": -0.24, "Ni3": -0.35}, "mean_basin_volumes_Å3": {"Y": 14.5, "Ni": 12.6, "In": 16.3}}, "structure": {"cell": {"a": 8.143, "c": 4.846}, "sites": [["Y", "2a", 0, 0, 0], ["Ni", "2c", 0, 0.5, 0.5], ["Ni", "8j", 0.0645, 0.2065, 0.5], ["Ni", "8k", 0.1762, 0.6762, 0.2522], ["In", "4g", 0.3752, 0.8752, 0]], "relaxed_in": "r²SCAN", "starting_structure": "a calculated one from the Materials Project"}, "ground_state": {"method": "r²SCAN", "program": "our DFT code", "energy_above_hull_meV_per_atom": 4, "magnetic_order": "antiferromagnetic"}, "run_times": {"this_property": ["Our DFT code, r²SCAN single point with Bader charges (48 atoms, 150 k-points, spin-polarised): 4.3 min on 16 vCPUs (Intel Xeon)."]}}